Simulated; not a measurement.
{"step": "Ga–H + H′₂ → Ga–H′ + HH′", "site": "a dangling bond on Ga, backed by two As and one O", "place": "0.5 Å into the In₀.₅Ga₀.₅As from interface 1, the upper cation-terminated (001) face of In₀.₅Ga₀.₅As under Al₂O₃", "stack": "Al₂O₃ on cation-terminated In₀.₅Ga₀.₅As(001)", "series": ["a molecule that takes the H off one passivated site (at H114, a dangling bond on Ga, backed by two As and one O) in a stack of Al₂O₃ on cation-terminated In₀.₅Ga₀.₅As(001), by the molecule", "the step X–H + H′₂ → X–H′ + HH′ (X is the site's own atom), at the dangling bonds in a stack of Al₂O₃ on cation-terminated In₀.₅Ga₀.₅As(001)"], "model": "The clean cell has 262 atoms and is 11.8 × 11.7 Å in the plane. It repeats 19 Å of In₀.₅Ga₀.₅As and 13 Å of amorphous Al₂O₃, with no vacuum. The cell is a periodic stack of 19 Å of In₀.₅Ga₀.₅As(001), at its own r²SCAN lattice in the plane, and 13 Å of amorphous Al₂O₃, of about 3.2 g/cm³. The alloy is ordered, with In and Ga in alternate planes that are normal to the interface. The channel's two faces have 19 In–O, 14 Ga–O and 2 Ga–H bonds. The film has just enough oxygen to close every shell. The learned potentials NEP89 and PET-MAD melted the film and cooled it over about 140 ps, with restraints that kept the faces' chosen bonds, the layers and a small dipole, and kept it from crystallising. It was chosen from several such quenches for a clean gap and a weak field in the channel, in r²SCAN. r²SCAN made and undid 12 defects in it, to let it settle, and relaxed its atoms and its period. A real interface has many local structures, and this is only one model. The disorder of so small a cell leaves a built-in field of about 0.5 V/nm in the film, in HSE06, which shifts its levels with depth.", "method": "Plane-wave PAW DFT in our DFT code, with waves that fade out about a cutoff of 510 eV and end at 561, the one k-point (¼, ¼, ¼) and 0.01 eV of Gaussian smearing. A model of springs sketched routes for this step, with its possible partners and the sides from which they meet. A learned potential followed those, and proposed 3 routes. The meta-GGA r²SCAN took a single point at each one's top, and relaxed the ends of each, with all atoms free in a fixed lattice. It ran a climbing-image nudged elastic band of five inner images on 2 of them, and the one with about the lowest top is given, with a preference for the named bonds and for low ends. That path dipped under an end, so it was run again from the dip. The screened hybrid HSE06 then relaxed that route's ends and band again. The values in the double range-separated hybrid HISS are single points on HSE06's structures. The values in r²SCAN+rVV10 and the GGA RPBE are single points on r²SCAN's structures. The periodic images of each stage's fitted dipole are removed by this study's own model of layered dielectrics. Every functional's start, top and end were solved with a search for lower electronic states. This is one step at one site of one model, and another mechanism can be lower. The energies have no vibrations, tunnelling or temperature.", "known_errors": "Against 10 measured activation energies of H₂'s reaction with dangling bonds and of the H's loss, with zero-point terms, HSE06 was 0.35 eV off on average (16% of their size). That missed our marks, but beat predicting no change between like cases. The others' mean misses were: HISS 0.36 eV (17%), r²SCAN 0.39 eV (18%). At the Si and Ge of a channel, its barriers counted from H₂ in the gas were on average 0.33 eV too low (21%), and its energies to free an H atom 0.48 eV too high (18%). Some of the measured barriers count from H₂ dissolved in the oxide, which could move that first error by 0.1 eV (6%) either way. Those are all in Si, SiGe, SiC or SiO₂, and no other material's, passivant's or step's energy was checked. In 162 cases drawn at random, a wider search from another seed found a top over 0.1 eV lower in r²SCAN for 11, by up to 1.05 eV (65% of its barrier). In 124 cases, VASP's r²SCAN barrier on the same structures differed by 0.01 eV on average (0.9%).", "notes": ["The two paths differ in whether O112–Al143 changes, so some of the functionals' spread may come from that."], "conventions": "The reaction energy is the end's less the start's. Each is this route's own local minimum, with the reactants or the products side by side, and their lowest form can lie well under it. Atoms keep their numbers in the clean stack, but for added ones and the site's own H, which follow those, and z runs across the layers. Each near atom is given in one periodic image, so a bond may cross the cell's edge. An IAO charge is an atom's charge in our DFT code's intrinsic atomic orbitals.", "bonds_in_HSE06": {"broken": ["In99–O137", "Ga102–H263", "Al143–O184", "H264–H265"], "formed": ["As96–In99", "In99–O184", "Ga102–H264", "O112–Al143", "H263–H265"]}, "barrier_eV": {"HSE06": 1.3, "HISS": 1.41, "r²SCAN": 1.33, "r²SCAN+rVV10": 1.36, "RPBE": 1.17}, "reverse_barrier_eV": {"HSE06": 1.24, "HISS": 1.28, "r²SCAN": 1.32, "r²SCAN+rVV10": 1.33, "RPBE": 1.24}, "reaction_energy_eV": {"HSE06": 0.06, "HISS": 0.13, "r²SCAN": 0.02, "r²SCAN+rVV10": 0.02, "RPBE": -0.07}, "eV over the neutral passivated site alone and H₂ in the gas": {"start": {"HSE06": 0.01, "HISS": -0.09, "r²SCAN": -0.02, "r²SCAN+rVV10": -0.15, "RPBE": 0.34}, "top": {"HSE06": 1.31, "HISS": 1.32, "r²SCAN": 1.31, "r²SCAN+rVV10": 1.21, "RPBE": 1.51}, "end": {"HSE06": 0.07, "HISS": 0.04, "r²SCAN": -0.01, "r²SCAN+rVV10": -0.12, "RPBE": 0.26}}, "agreement_of_the_functionals": {"spread_of_the_barrier": "0.24 eV, or 18% of HSE06's barrier", "all_give_the_reaction_energy_one_sign": false}, "paths": {"HSE06": {"distance_along_it_angstrom": [0.0, 1.63, 4.32, 6.42, 8.99, 10.73, 11.85], "uncorrected_energy_eV": [0.0, 0.1, 0.47, 1.3, 0.96, 0.1, 0.05], "lengths_angstrom": {"As96–In99": [3.75, 2.83, 2.9, 2.93, 2.78, 2.82, 2.84], "In99–O137": [2.19, 3.15, 3.12, 3.54, 3.67, 3.18, 3.1], "In99–O184": [3.18, 2.62, 2.86, 3.04, 3.02, 2.79, 2.37], "Ga102–H263": [1.55, 1.55, 1.55, 2.56, 3.75, 3.91, 3.96], "Ga102–H264": [3.92, 3.55, 3.21, 2.98, 1.91, 1.55, 1.55], "O112–Al143": [2.77, 1.97, 2.2, 2.75, 2.83, 2.11, 1.86], "Al143–O184": [1.83, 2.23, 1.98, 1.82, 1.81, 2.03, 2.59], "H263–H265": [2.28, 2.81, 1.69, 0.76, 0.74, 0.74, 0.74], "H264–H265": [0.74, 0.74, 0.75, 1.82, 2.71, 2.51, 2.13]}}, "r²SCAN": {"distance_along_it_angstrom": [0.0, 1.7, 3.06, 5.4, 7.28, 9.58, 11.56], "uncorrected_energy_eV": [0.0, 0.01, 0.08, 0.54, 1.33, 0.78, 0.01], "lengths_angstrom": {"As96–In99": [3.65, 2.85, 2.86, 2.92, 2.91, 2.77, 2.84], "In99–O137": [2.22, 3.07, 3.07, 3.13, 3.54, 3.61, 3.1], "In99–O184": [3.0, 2.37, 2.39, 2.74, 3.0, 2.97, 2.37], "Ga102–H263": [1.55, 1.55, 1.55, 1.55, 2.55, 3.66, 4.01], "Ga102–H264": [3.98, 3.3, 3.75, 3.06, 2.97, 1.74, 1.55], "Al143–O184": [2.01, 2.59, 2.56, 2.11, 1.85, 1.84, 2.59], "H263–H265": [2.33, 2.89, 1.93, 1.64, 0.76, 0.74, 0.74], "H264–H265": [0.74, 0.74, 0.75, 0.76, 1.81, 2.29, 2.18]}}}, "hydrogen's_vibrations_in_r²SCAN": {"moving_atoms_with_all_others_held": ["H263", "H264", "H265"], "harmonic_modes_per_cm": {"start": ["99i", 191, 202, 258, 299, 548, 618, 1971, 4378], "top": ["217i", 279, 426, 466, 553, 666, 700, 1565, 4084], "end": [58, 195, 231, 273, 310, 559, 616, 1955, 4379]}, "zero_point_energy_to_add_eV": {"barrier": {"H": 0.017, "D": 0.012}, "reverse_barrier": {"H": 0.01, "D": 0.007}, "reaction_energy": {"H": 0.007, "D": 0.005}}}, "rates": {"about": "Estimates as (kT/h) exp(−barrier/kT), with any zero-point term above, and with no entropy or tunnelling. They are for atoms that already lie as at that end, so the supply of a reactant isn't in them. A barrier under 0.15 eV has none, nor has a path with no top between its ends, or an end that is held or that lies over a dip. The isotope ratio is from the harmonic partition functions of the modes above. An error of 0.1 eV is a factor of 18 at 125 °C, and of 6 at 400 °C.", "forward at 125 °C": {"log10_per_second": {"HSE06": -3.8, "HISS": -5.1, "r²SCAN": -4.1, "r²SCAN+rVV10": -4.5, "RPBE": -2.1}, "spread_in_decades": 3.0, "rate_over_that_with_D_for_every_moving_H": 1.7}, "forward at 400 °C": {"log10_per_second": {"HSE06": 3.3, "HISS": 2.5, "r²SCAN": 3.1, "r²SCAN+rVV10": 2.8, "RPBE": 4.3}, "spread_in_decades": 1.8, "rate_over_that_with_D_for_every_moving_H": 1.6}, "reverse at 125 °C": {"log10_per_second": {"HSE06": -2.9, "HISS": -3.4, "r²SCAN": -3.9, "r²SCAN+rVV10": -4.0, "RPBE": -2.9}, "spread_in_decades": 1.1, "rate_over_that_with_D_for_every_moving_H": 1.7}, "reverse at 400 °C": {"log10_per_second": {"HSE06": 3.8, "HISS": 3.5, "r²SCAN": 3.2, "r²SCAN+rVV10": 3.1, "RPBE": 3.8}, "spread_in_decades": 0.7, "rate_over_that_with_D_for_every_moving_H": 1.6}}, "electrons_in_HSE06": {"gap of In₀.₅Ga₀.₅As, eV": 0.52, "start": {"iao_charges": {"H263": -0.12, "H264": 0.01, "H265": 0.01, "Ga102": 0.42}}, "top": {"iao_charges": {"H263": 0.02, "H264": -0.21, "H265": 0.02, "Ga102": 0.6}}, "end": {"iao_charges": {"H263": 0.01, "H264": -0.13, "H265": 0.02, "Ga102": 0.43}}}, "ends_in_HSE06": {"start": [{"atom": "H263", "bonds_angstrom": {"Ga102": 1.552}}, {"atom": "H264", "bonds_angstrom": {"H265": 0.745}}, {"atom": "H265", "bonds_angstrom": {"H264": 0.745}}, {"atom": "Ga102", "bonds_angstrom": {"H263": 1.552, "O108": 1.914, "As94": 2.458, "As93": 2.584}, "bond_angles_degrees": [104.7, 105.1, 107.3, 108.4, 112.1, 119.5]}], "end": [{"atom": "H263", "bonds_angstrom": {"H265": 0.745}}, {"atom": "H264", "bonds_angstrom": {"Ga102": 1.554}}, {"atom": "H265", "bonds_angstrom": {"H263": 0.745}}, {"atom": "Ga102", "bonds_angstrom": {"H264": 1.554, "O108": 1.909, "As94": 2.455, "As93": 2.588}, "bond_angles_degrees": [103.9, 106.0, 107.1, 109.3, 111.4, 119.1]}]}, "near_atoms_in_HSE06_angstrom": {"start": {"H265": [-0.33, 1.14, 0.73], "H263": [0.26, -0.89, -0.11], "H264": [-0.23, 1.82, 0.46], "Ga102": [-0.53, -1.74, -1.14], "O182": [-0.8, -1.4, 2.38], "As93": [-1.75, -0.01, -2.63], "Al147": [0.93, -1.23, 2.82], "In99": [4.03, 1.25, -0.91], "O231": [2.1, -2.02, 1.7], "O108": [-1.55, -3.05, -0.19], "O111": [3.24, 0.12, 0.67], "O155": [1.55, 0.42, 3.08], "O115": [-3.38, 1.35, 0.64], "Al241": [-1.36, -3.03, 1.63], "In103": [-2.96, 1.9, -1.38], "O184": [2.51, 2.57, 1.57], "As96": [0.99, 2.84, -2.42], "As94": [0.96, -3.04, -2.61], "O229": [-2.44, 0.93, 3.22], "O106": [-2.03, 3.62, -0.75], "Al170": [-3.17, 2.19, 2.21], "O136": [0.44, 2.92, 3.38], "O173": [-2.19, 3.69, 2.07], "Al207": [1.51, 3.91, 2.35], "Al143": [3.39, 3.87, 0.63], "Al174": [-0.98, 4.08, 3.42], "O137": [5.77, 1.47, 0.41], "O112": [5.53, 5.47, -0.11]}, "top, those over 0.1 Å from the start": {"H265": [0.0, 0.0, 0.0], "H263": [-0.47, -0.27, 0.53], "H264": [1.3, 0.28, -1.24], "Ga102": [-0.74, -1.87, -1.45], "In99": [2.79, 1.24, -1.14], "O115": [-3.25, 1.26, 0.69], "In103": [-3.03, 1.94, -1.29], "As96": [0.95, 3.05, -2.53], "As94": [1.07, -3.0, -2.59], "O137": [5.96, 1.52, 0.41], "O112": [5.48, 5.39, -0.1]}, "end, those over 0.1 Å from the start": {"H265": [-0.39, 1.03, 0.58], "H263": [-0.32, 1.76, 0.72], "H264": [0.25, -0.88, -0.11], "In99": [2.95, 1.66, -0.81], "O184": [2.42, 2.45, 1.36], "Al207": [1.63, 3.82, 2.22], "Al143": [3.81, 4.45, 0.48], "Al174": [-0.89, 4.02, 3.37], "O112": [5.27, 5.49, -0.03]}}, "other_routes_in_r²SCAN": ["Its top lies 0.04 eV over the given one's."], "run_times": ["r²SCAN relaxation in our DFT code (262 atoms): 176 s on 16 vCPUs (AMD EPYC).", "r²SCAN single point with a search for lower states in our DFT code, 4 runs (262 to 264 atoms): 114 to 311 s each on 32 vCPUs (AMD EPYC, Intel Xeon).", "sketches of the reaction's routes from a model of springs: 5 s on 2 vCPUs (AMD EPYC).", "searches for saddles and their ends with a learned potential, and not DFT (264 atoms): 91 s on one shared H100.", "r²SCAN single point in our DFT code, 3 runs (264 atoms): 86 to 135 s each on 16 vCPUs (AMD EPYC, Intel Xeon, Intel Xeon 6975P-C).", "r²SCAN relaxation of a reaction's end in our DFT code, 8 runs (264 atoms): 244 to 555 s each on 16 vCPUs (AMD EPYC, Intel Xeon).", "r²SCAN elastic band in our DFT code, 3 runs (264 atoms): 1,239 to 3,075 s each on 32 vCPUs (AMD EPYC, Intel Xeon).", "HSE06 relaxation in our DFT code (262 atoms): 330 s on 32 vCPUs (AMD EPYC).", "HSE06 single point with a search for lower states in our DFT code (262 atoms): 55 s on one H200.", "HSE06 relaxation of a reaction's end in our DFT code, 2 runs (264 atoms): 574 to 715 s each on 32 vCPUs (AMD EPYC 9755, Intel Xeon).", "HSE06 elastic band in our DFT code (264 atoms): 239 s on one H100.", "HSE06 single point with a search for lower states in our DFT code, 3 runs (264 atoms): 53 to 75 s each on one H100.", "HISS single point with a search for lower states in our DFT code, 4 runs (262 to 264 atoms): 71 to 74 s each on one H100.", "RPBE single point with a search for lower states in our DFT code, 4 runs (262 to 264 atoms): 92 to 159 s each on 32 vCPUs (AMD EPYC, Intel Xeon).", "r²SCAN+rVV10 single point with a search for lower states in our DFT code, 4 runs (262 to 264 atoms): 99 to 203 s each on 32 vCPUs (AMD EPYC, Intel Xeon).", "r²SCAN displacements of hydrogen in our DFT code, 3 runs (264 atoms): 1,091 to 2,358 s each on 16 vCPUs (Intel Xeon, Intel Xeon 6975P-C)."]}